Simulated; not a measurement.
{"formula": "LaClF2", "space_group": "Cmcm", "property": "electric field gradients and quadrupole couplings", "method": {"name": "r²SCAN", "program": "dft", "known_error": "In our tests on 74 crystals, 83 quadrupole couplings of various elements lay typically 10% from the measured ones, and within 25% four times in five, though small ones can be far off."}, "notes": ["The gradients are for atoms at rest. Vzz is the tensor's principal value of largest size. A coupling is the size of eQVzz/h, for the isotope's tabulated quadrupole moment Q (Stone, IAEA, INDC(NDS)-0833, 2021).", "The remaining notes are on the crystal's structure and ground state.", "The gap of a halide in r²SCAN is typically 25 to 35% too narrow, by our tests."], "caution": "Some of these results are doubtful; see the notes after them.", "structure": {"cell": {"a": 4.023, "b": 10.323, "c": 7.182}, "sites": [["La", "4c", 0, 0.2312, 0.25], ["Cl", "4c", 0, 0.9483, 0.25], ["F", "8f", 0, 0.3198, 0.5653]], "relaxed_in": "r²SCAN", "starting_structure": "a calculated one, made by putting other elements into a structure from the Materials Project or the Crystallography Open Database and relaxing it with the learned potential PET-OMat"}, "values": {"sites": {"La": {"Vzz_1e21_V_per_m2": 14.2, "asymmetry": 0.09, "isotope": "139La", "quadrupole_coupling_size_MHz": 70.6, "highest_NQR_line_MHz": 15.1}, "Cl": {"Vzz_1e21_V_per_m2": -5.35, "asymmetry": 0.88, "Vzz_axis": "along c", "isotope": "35Cl", "quadrupole_coupling_size_MHz": 10.6, "highest_NQR_line_MHz": 5.92}, "F": {"Vzz_1e21_V_per_m2": -2.83, "asymmetry": 0.26}}}, "ground_state": {"method": "r²SCAN", "program": "dft", "energy_above_hull_meV_per_atom": 4, "magnetic_order": "none"}, "notes_on_the_results": {"notes": ["By Löwdin's projections, Cl's p orbital along the axis of Vzz holds 1.90 electrons, and the two across it 1.79 each on average. These counts move charge from anions to cations, so they compare only between sites with like neighbours, and to about 0.03 electron. In our tests an imbalance of under 0.2 electron followed the gradient poorly.", "Where the asymmetry is near 1, Vzz's sign and axis say little."]}, "run_times": {"this_property": ["r²SCAN single point with electric field gradients (8 atoms, 300 k-points): 15 s on 4 vCPUs (Intel Xeon).", "r²SCAN single point (8 atoms, 300 k-points): 22 s on 4 vCPUs (Intel Xeon).", "Together these used 2.5 vCPU-minutes."]}}